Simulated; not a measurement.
{"series": "Fluorite oxides with 2 Mg on cation sites and 2 anion vacancies, in a cell of 32 formula units, as a (111) film at 0% strain", "what_changes": "the host", "about": "These values are gathered from the members' own records, and the series may have further members that aren't given here. A pair of members is compared in the methods that have both. The methods disagree on it if two put it in opposite orders, each by more than any stated margin, and it's otherwise too close to tell if one is within that margin. Signs are counted likewise. A percentage is null where the mean size is within the margin. Agreement between methods doesn't show that they're right.", "quantities": [{"quantity": "the monoclinic (P2₁/c) phase's energy over that of the polar phase in the film's named orientation, in meV per formula unit", "methods_and_checks": ["DFT, from structures that the learned potential PET-MAD proposed. Each semilocal functional has its own relaxations, and any other method is a single point on those of r²SCAN+rVV10. A film is a bulk cell, strained from its own composition's stress-free polar phase. This phase takes its lowest orientation on that plane in r²SCAN+rVV10, while the polar one that it's set against isn't turned. The other methods mostly keep that orientation, which needn't be their lowest. The nearest checks against measurements follow, for r²SCAN+rVV10. The tetragonal phase's energy over the monoclinic's at 0 K, against the heats of that change in hot HfO2 and ZrO2: 28% too high on 2 values (mark 30%); the change is 98% off. This missed our marks. Whether the dopants with which one lab found a high remanent polarisation (Y, La, Sr, Ba, Nd, Sm and Er) favour polar over monoclinic HfO2, at 6.25%, more than those with a low one (Al, Ga, In, Mg, Co and Ni): 42 of 42 pairs go the right way. This met our marks. The order within either group wasn't tested. Which way HfO2's phases move with more Y, Sr, Ba, Mg or Ce, against experiment: 5 of 6 go the right way. This met our marks. The wrong one is Mg's."], "members": [{"member": "Hf0.5Zr0.5O2", "note": "Its own record lists a doubt. The cell that is listed as the monoclinic phase is strongly distorted, and lies 43% of the way to the tetragonal phase. In LDA, the monoclinic phase relaxed to a structure nearer to the tetragonal phase.", "r²SCAN": 22.4, "PBEsol": 28.9, "HSE06": 15.0}, {"member": "HfO2", "note": "Its own record lists a doubt. The cell that is listed as the monoclinic phase is strongly distorted, and lies 35% of the way to the tetragonal phase.", "r²SCAN": 18.2, "PBEsol": 26.4, "LDA": 41.9, "HSE06": 7.7}, {"member": "ZrO2", "note": "The polar phase isn't kept in LDA. Its own record lists a doubt. The cell that is listed as the monoclinic phase is strongly distorted, and lies 32% of the way to the polar phase.", "r²SCAN": 59.9, "PBEsol": 54.4, "HSE06": 63.7}]}, {"quantity": "the tetragonal (P4₂/nmc) phase's energy over that of the polar phase in the film's named orientation, in meV per formula unit", "methods_and_checks": ["DFT, from structures that the learned potential PET-MAD proposed. Each semilocal functional has its own relaxations, and any other method is a single point on those of r²SCAN+rVV10. A film is a bulk cell, strained from its own composition's stress-free polar phase. This phase takes its lowest orientation on that plane in r²SCAN+rVV10, while the polar one that it's set against isn't turned. The other methods mostly keep that orientation, which needn't be their lowest. The nearest checks against measurements follow, for r²SCAN+rVV10. The tetragonal phase's energy over the monoclinic's at 0 K, against the heats of that change in hot HfO2 and ZrO2: 28% too high on 2 values (mark 30%); the change is 98% off. This missed our marks. Whether the dopants with which one lab found a high remanent polarisation (Y, La, Sr, Ba, Nd, Sm and Er) favour polar over monoclinic HfO2, at 6.25%, more than those with a low one (Al, Ga, In, Mg, Co and Ni): 42 of 42 pairs go the right way. This met our marks. The order within either group wasn't tested. Which way HfO2's phases move with more Y, Sr, Ba, Mg or Ce, against experiment: 5 of 6 go the right way. This met our marks. The wrong one is Mg's."], "members": [{"member": "Hf0.5Zr0.5O2", "note": "Its own record lists a doubt. The cell that is listed as tetragonal is so only on average. It has distorted with the cell's own period, and only 62% of the Hf and Zr that could have eight bonds keep them. An undistorted tetragonal phase would lie higher.", "r²SCAN": 8.4, "PBEsol": 2.1, "LDA": -10.2, "HSE06": 5.8}, {"member": "HfO2", "note": "Its own record lists a doubt. The cell that is listed as tetragonal is so only on average. It has distorted with the cell's own period, and only 62% of the Hf and Zr that could have eight bonds keep them. An undistorted tetragonal phase would lie higher.", "r²SCAN": 21.7, "PBEsol": 15.3, "LDA": 6.1, "HSE06": 17.1}, {"member": "ZrO2", "note": "The polar phase isn't kept in LDA.", "r²SCAN": -7.1, "PBEsol": -12.0, "HSE06": -6.1}]}, {"quantity": "the best-oriented polar phase's energy over that of the polar phase in the film's named orientation, in meV per formula unit", "methods_and_checks": ["DFT, from structures that the learned potential PET-MAD proposed. Each semilocal functional has its own relaxations, and any other method is a single point on those of r²SCAN+rVV10. A film is a bulk cell, strained from its own composition's stress-free polar phase. This phase takes its lowest orientation on that plane in r²SCAN+rVV10, while the polar one that it's set against isn't turned. The other methods mostly keep that orientation, which needn't be their lowest. The nearest checks against measurements follow, for r²SCAN+rVV10. The tetragonal phase's energy over the monoclinic's at 0 K, against the heats of that change in hot HfO2 and ZrO2: 28% too high on 2 values (mark 30%); the change is 98% off. This missed our marks. Whether the dopants with which one lab found a high remanent polarisation (Y, La, Sr, Ba, Nd, Sm and Er) favour polar over monoclinic HfO2, at 6.25%, more than those with a low one (Al, Ga, In, Mg, Co and Ni): 42 of 42 pairs go the right way. This met our marks. The order within either group wasn't tested. Which way HfO2's phases move with more Y, Sr, Ba, Mg or Ce, against experiment: 5 of 6 go the right way. This met our marks. The wrong one is Mg's."], "members": [{"member": "Hf0.5Zr0.5O2", "r²SCAN+rVV10": 0.0, "r²SCAN": 0.0, "PBEsol": 0.0, "LDA": 0.0, "HSE06": 0.0}, {"member": "HfO2", "r²SCAN+rVV10": 0.0, "r²SCAN": 0.0, "PBEsol": 0.0, "LDA": 0.0, "HSE06": 0.0}, {"member": "ZrO2", "note": "The polar phase isn't kept in LDA.", "r²SCAN+rVV10": -1.3, "r²SCAN": -1.3, "PBEsol": -1.2, "HSE06": -1.2}], "agreement": {"margin": 2.0, "all methods": {"on_each_member's_sign": {"agree": 0, "disagree": 0, "too_close_to_tell": 3}, "on_each_pair's_order": {"agree": 0, "disagree": 0, "too_close_to_tell": 3}}, "r²SCAN against r²SCAN+rVV10": {"on_each_member's_sign": {"agree": 0, "disagree": 0, "too_close_to_tell": 3}, "on_each_pair's_order": {"agree": 0, "disagree": 0, "too_close_to_tell": 3}, "mean_difference": 0.0, "mean_absolute_difference_as_percent_of_the_mean_size": null, "mean_absolute_difference_in_changes_between_members_as_percent_of_their_mean_size": null}, "PBEsol against r²SCAN+rVV10": {"on_each_member's_sign": {"agree": 0, "disagree": 0, "too_close_to_tell": 3}, "on_each_pair's_order": {"agree": 0, "disagree": 0, "too_close_to_tell": 3}, "mean_difference": 0.0333, "mean_absolute_difference_as_percent_of_the_mean_size": null, "mean_absolute_difference_in_changes_between_members_as_percent_of_their_mean_size": null}, "HSE06 against r²SCAN+rVV10": {"on_each_member's_sign": {"agree": 0, "disagree": 0, "too_close_to_tell": 3}, "on_each_pair's_order": {"agree": 0, "disagree": 0, "too_close_to_tell": 3}, "mean_difference": 0.0333, "mean_absolute_difference_as_percent_of_the_mean_size": null, "mean_absolute_difference_in_changes_between_members_as_percent_of_their_mean_size": null}, "LDA against r²SCAN+rVV10": {"on_each_member's_sign": {"agree": 0, "disagree": 0, "too_close_to_tell": 2}, "on_each_pair's_order": {"agree": 0, "disagree": 0, "too_close_to_tell": 1}, "mean_difference": 0.0, "mean_absolute_difference_as_percent_of_the_mean_size": null, "mean_absolute_difference_in_changes_between_members_as_percent_of_their_mean_size": null}}}, {"quantity": "the polar phase's gap, in eV", "methods_and_checks": ["DFT, from structures that the learned potential PET-MAD proposed. Each semilocal functional has its own relaxations, and any other method is a single point on those of r²SCAN+rVV10. A film is a bulk cell, strained from its own composition's stress-free polar phase. The gap counts a defect's level. The nearest checks against measurements follow. The HSE06 gap, against a film of Hf0.5Zr0.5O2: 6% too high on 1 value (mark 10%). This met our marks."], "members": [{"member": "Hf0.5Zr0.5O2", "r²SCAN+rVV10": 4.25, "r²SCAN": 4.29, "PBEsol": 3.78, "LDA": 3.79, "HSE06": 5.38}, {"member": "HfO2", "r²SCAN+rVV10": 4.31, "r²SCAN": 4.37, "PBEsol": 3.85, "LDA": 3.83, "HSE06": 5.45}, {"member": "ZrO2", "note": "The polar phase isn't kept in LDA.", "r²SCAN+rVV10": 4.17, "r²SCAN": 4.19, "PBEsol": 3.68, "HSE06": 5.27}], "agreement": {"margin": 0.03, "all methods": {"on_each_member's_sign": {"agree": 3, "disagree": 0}, "on_each_pair's_order": {"agree": 3, "disagree": 0}}, "r²SCAN against r²SCAN+rVV10": {"on_each_member's_sign": {"agree": 3, "disagree": 0}, "on_each_pair's_order": {"agree": 3, "disagree": 0}, "mean_difference": 0.04, "mean_absolute_difference_as_percent_of_the_mean_size": 0.9, "mean_absolute_difference_in_changes_between_members_as_percent_of_their_mean_size": 28.6}, "PBEsol against r²SCAN+rVV10": {"on_each_member's_sign": {"agree": 3, "disagree": 0}, "on_each_pair's_order": {"agree": 3, "disagree": 0}, "mean_difference": -0.473, "mean_absolute_difference_as_percent_of_the_mean_size": 11.2, "mean_absolute_difference_in_changes_between_members_as_percent_of_their_mean_size": 21.4}, "HSE06 against r²SCAN+rVV10": {"on_each_member's_sign": {"agree": 3, "disagree": 0}, "on_each_pair's_order": {"agree": 3, "disagree": 0}, "mean_difference": 1.12, "mean_absolute_difference_as_percent_of_the_mean_size": 26.5, "mean_absolute_difference_in_changes_between_members_as_percent_of_their_mean_size": 28.6}, "LDA against r²SCAN+rVV10": {"on_each_member's_sign": {"agree": 2, "disagree": 0}, "on_each_pair's_order": {"agree": 1, "disagree": 0}, "mean_difference": -0.47, "mean_absolute_difference_as_percent_of_the_mean_size": 11.0, "mean_absolute_difference_in_changes_between_members_as_percent_of_their_mean_size": 33.3}}}, {"quantity": "the barrier to uniform reversal by the tetragonal structure, in meV per formula unit", "methods_and_checks": ["DFT, from structures that the learned potential PET-MAD proposed. Each semilocal functional has its own relaxations, and any other method is a single point on those of r²SCAN+rVV10. A film is a bulk cell, strained from its own composition's stress-free polar phase. A barrier is its top over the starting state, so it leaves out the larger climb from any lower structure on the way. Barriers have no measured values. The nearest checks against measurements follow, for r²SCAN+rVV10. The steepest slope of a uniform reversal's energy against its polarisation, on the route where it's least, against the coercive fields along c of (111) HfO2 films with Ce, Y or Zr: 7.7 times as large on 5 values (mark 50%). This missed our marks. Films switch by nuclei and moving walls."], "members": [{"member": "Hf0.5Zr0.5O2", "r²SCAN+rVV10": 32.7, "r²SCAN": 34.2, "PBEsol": 31.7, "LDA": 26.9, "HSE06": 33.3}, {"member": "HfO2", "r²SCAN+rVV10": 47.3, "r²SCAN": 47.0, "PBEsol": 44.4, "LDA": 42.7, "HSE06": 45.3}, {"member": "ZrO2", "note": "The polar phase isn't kept in LDA.", "r²SCAN+rVV10": 13.5, "r²SCAN": 14.9, "PBEsol": 14.2, "HSE06": 15.9}], "agreement": {"margin": 2.0, "all methods": {"on_each_member's_sign": {"agree": 3, "disagree": 0}, "on_each_pair's_order": {"agree": 3, "disagree": 0}}, "r²SCAN against r²SCAN+rVV10": {"on_each_member's_sign": {"agree": 3, "disagree": 0}, "on_each_pair's_order": {"agree": 3, "disagree": 0}, "mean_difference": 0.867, "mean_absolute_difference_as_percent_of_the_mean_size": 3.4, "mean_absolute_difference_in_changes_between_members_as_percent_of_their_mean_size": 5.3}, "PBEsol against r²SCAN+rVV10": {"on_each_member's_sign": {"agree": 3, "disagree": 0}, "on_each_pair's_order": {"agree": 3, "disagree": 0}, "mean_difference": -1.07, "mean_absolute_difference_as_percent_of_the_mean_size": 4.9, "mean_absolute_difference_in_changes_between_members_as_percent_of_their_mean_size": 10.7}, "HSE06 against r²SCAN+rVV10": {"on_each_member's_sign": {"agree": 3, "disagree": 0}, "on_each_pair's_order": {"agree": 3, "disagree": 0}, "mean_difference": 0.333, "mean_absolute_difference_as_percent_of_the_mean_size": 5.3, "mean_absolute_difference_in_changes_between_members_as_percent_of_their_mean_size": 13.0}, "LDA against r²SCAN+rVV10": {"on_each_member's_sign": {"agree": 2, "disagree": 0}, "on_each_pair's_order": {"agree": 1, "disagree": 0}, "mean_difference": -5.2, "mean_absolute_difference_as_percent_of_the_mean_size": 13.0, "mean_absolute_difference_in_changes_between_members_as_percent_of_their_mean_size": 8.2}}}, {"quantity": "the barrier to uniform reversal across the cation planes, in meV per formula unit", "methods_and_checks": ["DFT, from structures that the learned potential PET-MAD proposed. Each semilocal functional has its own relaxations, and any other method is a single point on those of r²SCAN+rVV10. A film is a bulk cell, strained from its own composition's stress-free polar phase. A barrier is its top over the starting state, so it leaves out the larger climb from any lower structure on the way. Barriers have no measured values. The nearest checks against measurements follow, for r²SCAN+rVV10. The steepest slope of a uniform reversal's energy against its polarisation, on the route where it's least, against the coercive fields along c of (111) HfO2 films with Ce, Y or Zr: 7.7 times as large on 5 values (mark 50%). This missed our marks. Films switch by nuclei and moving walls."], "members": [{"member": "Hf0.5Zr0.5O2", "r²SCAN+rVV10": 162.2, "r²SCAN": 170.5, "PBEsol": 159.6, "LDA": 161.9, "HSE06": 183.2}, {"member": "HfO2", "r²SCAN+rVV10": 172.3, "r²SCAN": 180.9, "PBEsol": 169.4, "LDA": 169.7, "HSE06": 192.6}, {"member": "ZrO2", "note": "The polar phase isn't kept in LDA.", "r²SCAN+rVV10": 152.2, "r²SCAN": 160.8, "PBEsol": 151.8, "HSE06": 178.0}], "agreement": {"margin": 2.0, "all methods": {"on_each_member's_sign": {"agree": 3, "disagree": 0}, "on_each_pair's_order": {"agree": 3, "disagree": 0}}, "r²SCAN against r²SCAN+rVV10": {"on_each_member's_sign": {"agree": 3, "disagree": 0}, "on_each_pair's_order": {"agree": 3, "disagree": 0}, "mean_difference": 8.5, "mean_absolute_difference_as_percent_of_the_mean_size": 5.2, "mean_absolute_difference_in_changes_between_members_as_percent_of_their_mean_size": 1.5}, "PBEsol against r²SCAN+rVV10": {"on_each_member's_sign": {"agree": 3, "disagree": 0}, "on_each_pair's_order": {"agree": 3, "disagree": 0}, "mean_difference": -1.97, "mean_absolute_difference_as_percent_of_the_mean_size": 1.2}, "HSE06 against r²SCAN+rVV10": {"on_each_member's_sign": {"agree": 3, "disagree": 0}, "on_each_pair's_order": {"agree": 3, "disagree": 0}, "mean_difference": 22.4, "mean_absolute_difference_as_percent_of_the_mean_size": 13.8, "mean_absolute_difference_in_changes_between_members_as_percent_of_their_mean_size": 27.4}, "LDA against r²SCAN+rVV10": {"on_each_member's_sign": {"agree": 2, "disagree": 0}, "on_each_pair's_order": {"agree": 1, "disagree": 0}, "mean_difference": -1.45, "mean_absolute_difference_as_percent_of_the_mean_size": 0.9, "mean_absolute_difference_in_changes_between_members_as_percent_of_their_mean_size": 22.8}}}, {"quantity": "the barrier on the lowest free path found, in meV per formula unit", "methods_and_checks": ["DFT, from structures that the learned potential PET-MAD proposed. Each semilocal functional has its own relaxations, and any other method is a single point on those of r²SCAN+rVV10. A film is a bulk cell, strained from its own composition's stress-free polar phase. A barrier is its top over the starting state, so it leaves out the larger climb from any lower structure on the way. On a free path the rows of atoms needn't reverse in step, so its barrier depends on the cell's size. The main method is r²SCAN+rVV10. The other methods have only the saddle that is highest in the main one. Barriers have no measured values. The nearest checks against measurements follow, for r²SCAN+rVV10. The steepest slope of a uniform reversal's energy against its polarisation, on the route where it's least, against the coercive fields along c of (111) HfO2 films with Ce, Y or Zr: 7.7 times as large on 5 values (mark 50%). This missed our marks. Films switch by nuclei and moving walls."], "members": [{"member": "Hf0.5Zr0.5O2", "r²SCAN+rVV10": 26.4, "r²SCAN": 26.6, "PBEsol": 24.3, "LDA": 20.7, "HSE06": 24.1}, {"member": "HfO2", "r²SCAN+rVV10": 38.7, "r²SCAN": 39.5, "PBEsol": 36.2, "LDA": 33.8}, {"member": "ZrO2", "note": "The polar phase isn't kept in LDA.", "r²SCAN+rVV10": 10.3, "r²SCAN": 11.6, "PBEsol": 10.7, "HSE06": 12.5}]}, {"quantity": "the polarisation that reverses by the tetragonal structure, in μC/cm²", "methods_and_checks": ["DFT, from structures that the learned potential PET-MAD proposed. Each semilocal functional has its own relaxations, and any other method is a single point on those of r²SCAN+rVV10. A film is a bulk cell, strained from its own composition's stress-free polar phase. The nearest checks against measurements follow, for r²SCAN+rVV10. The polarisation by the tetragonal route, against spontaneous ones inferred from Y-doped HfO2 films: 12% off on 3 values (mark 20%). This met our marks. That polarisation, against √3 times the remanent one of (111) HfO2 films with Ce, Y or Zr: 2.1 times as large on 5 values (mark 20%); the changes are 46% off; 2 of 2 go the right way. This missed our marks. A remanent value counts only the part of a film that is polar and switches."], "members": [{"member": "Hf0.5Zr0.5O2", "r²SCAN+rVV10": 45.5, "r²SCAN": 44.4, "PBEsol": 46.3, "LDA": 47.6}, {"member": "HfO2", "r²SCAN+rVV10": 46.4, "r²SCAN": 45.2, "PBEsol": 46.9, "LDA": 48.8}, {"member": "ZrO2", "note": "The polar phase isn't kept in LDA.", "r²SCAN+rVV10": 43.9, "r²SCAN": 42.8, "PBEsol": 45.1}], "agreement": {"margin": 0.3, "all methods": {"on_each_member's_sign": {"agree": 3, "disagree": 0}, "on_each_pair's_order": {"agree": 3, "disagree": 0}}, "r²SCAN against r²SCAN+rVV10": {"on_each_member's_sign": {"agree": 3, "disagree": 0}, "on_each_pair's_order": {"agree": 3, "disagree": 0}, "mean_difference": -1.13, "mean_absolute_difference_as_percent_of_the_mean_size": 2.5, "mean_absolute_difference_in_changes_between_members_as_percent_of_their_mean_size": 4.0}, "PBEsol against r²SCAN+rVV10": {"on_each_member's_sign": {"agree": 3, "disagree": 0}, "on_each_pair's_order": {"agree": 3, "disagree": 0}, "mean_difference": 0.833, "mean_absolute_difference_as_percent_of_the_mean_size": 1.8, "mean_absolute_difference_in_changes_between_members_as_percent_of_their_mean_size": 28.0}, "LDA against r²SCAN+rVV10": {"on_each_member's_sign": {"agree": 2, "disagree": 0}, "on_each_pair's_order": {"agree": 1, "disagree": 0}, "mean_difference": 2.25, "mean_absolute_difference_as_percent_of_the_mean_size": 4.9, "mean_absolute_difference_in_changes_between_members_as_percent_of_their_mean_size": 33.3}}}, {"quantity": "the polarisation that reverses across the cation planes, in μC/cm²", "methods_and_checks": ["DFT, from structures that the learned potential PET-MAD proposed. Each semilocal functional has its own relaxations, and any other method is a single point on those of r²SCAN+rVV10. A film is a bulk cell, strained from its own composition's stress-free polar phase. The nearest checks against measurements follow, for r²SCAN+rVV10. The polarisation by the tetragonal route, against spontaneous ones inferred from Y-doped HfO2 films: 12% off on 3 values (mark 20%). This met our marks. That polarisation, against √3 times the remanent one of (111) HfO2 films with Ce, Y or Zr: 2.1 times as large on 5 values (mark 20%); the changes are 46% off; 2 of 2 go the right way. This missed our marks. A remanent value counts only the part of a film that is polar and switches."], "members": [{"member": "Hf0.5Zr0.5O2", "r²SCAN+rVV10": 69.4, "r²SCAN": 70.0, "PBEsol": 68.9, "LDA": 69.4}, {"member": "HfO2", "r²SCAN+rVV10": 69.3, "r²SCAN": 69.9, "PBEsol": 68.9, "LDA": 69.1}, {"member": "ZrO2", "note": "The polar phase isn't kept in LDA.", "r²SCAN+rVV10": 72.3, "r²SCAN": 72.7, "PBEsol": 71.7}], "agreement": {"margin": 0.3, "all methods": {"on_each_member's_sign": {"agree": 3, "disagree": 0}, "on_each_pair's_order": {"agree": 2, "disagree": 0, "too_close_to_tell": 1}}, "r²SCAN against r²SCAN+rVV10": {"on_each_member's_sign": {"agree": 3, "disagree": 0}, "on_each_pair's_order": {"agree": 2, "disagree": 0, "too_close_to_tell": 1}, "mean_difference": 0.533, "mean_absolute_difference_as_percent_of_the_mean_size": 0.8, "mean_absolute_difference_in_changes_between_members_as_percent_of_their_mean_size": 6.7}, "PBEsol against r²SCAN+rVV10": {"on_each_member's_sign": {"agree": 3, "disagree": 0}, "on_each_pair's_order": {"agree": 2, "disagree": 0, "too_close_to_tell": 1}, "mean_difference": -0.5, "mean_absolute_difference_as_percent_of_the_mean_size": 0.7, "mean_absolute_difference_in_changes_between_members_as_percent_of_their_mean_size": 6.7}, "LDA against r²SCAN+rVV10": {"on_each_member's_sign": {"agree": 2, "disagree": 0}, "on_each_pair's_order": {"agree": 0, "disagree": 0, "too_close_to_tell": 1}, "mean_difference": -0.1, "mean_absolute_difference_as_percent_of_the_mean_size": 0.1, "mean_absolute_difference_in_changes_between_members_as_percent_of_their_mean_size": null}}}]}